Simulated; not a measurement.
{"formula": "BaMg2Cl6", "space_group": "P-31m", "property": "effective masses", "method": {"name": "r²SCAN+rVV10 without spin–orbit coupling or phonons, as the bare bands' conductivity masses, averaged over each edge's carriers at 300 K", "program": "The DFT code and BoltzTraP2 26.3.1", "known_error": "We have no test on bands as narrow as its holes', whose masses depend strongly on the functional, and whose real carriers often hop as small polarons, while in our tests the electrons' masses of 12 semiconductors were 8% off HSE06's."}, "notes": ["A carrier's mass is the harmonic mean over directions.", "The distance to the next band is the least at one k-point, among the states within 0.1 eV of the edge.", "The remaining notes are on the crystal's structure and ground state.", "The gap of a halide in r²SCAN+rVV10 is typically 25 to 35% too narrow, by our tests."], "values": {"electron_mass_mₑ": 0.45, "electron_masses_by_direction_mₑ": {"in the ab plane": 0.46, "along c": 0.44}, "electron_density_of_states_mass_mₑ": 0.45, "effective_density_of_conduction_states_at_300_K_per_cm3": 7.6e+18, "conduction_bottom_at": "Γ", "distance_to_the_next_conduction_band_eV": 0.73, "hole_mass_mₑ": 5.3, "hole_masses_by_direction_mₑ": {"in the ab plane": 9.2, "along c": 2.9}, "hole_density_of_states_mass_mₑ": 14, "effective_density_of_valence_states_at_300_K_per_cm3": 1.3e+21, "valence_top_at": "M", "distance_to_the_next_valence_band_eV": 0.0}, "structure": {"cell": {"a": 6.508, "c": 6.582}, "sites": [["Ba", "1a", 0, 0, 0], ["Mg", "2d", "1/3", "2/3", 0.5], ["Cl", "6k", 0.3734, 0, 0.2832]], "relaxed_in": "r²SCAN+rVV10", "starting_structure": "a calculated one from the Alexandria database"}, "ground_state": {"method": "r²SCAN+rVV10", "program": "dft", "energy_above_hull_meV_per_atom": 35, "magnetic_order": "none"}, "run_times": {"this_property": ["r²SCAN+rVV10 single point with band energies, 2 runs (9 atoms, 4×4×4 k-mesh): 7 s (bands at 1 k-point) and 15 s (bands at 44 k-points) on 4 vCPUs (AMD EPYC).", "r²SCAN+rVV10 single point with band energies, 4 runs (9 atoms, 4×4×4 k-mesh): from 7 s (bands at 127 k-points) to 12 s (bands at 320 k-points) on 16 vCPUs (AMD EPYC), summing to 40 s.", "BoltzTraP2, band interpolation and Boltzmann transport (9 atoms, 10 bands, 398 irreducible k-points): 7 s on 4 vCPUs (Intel Xeon).", "Together these used 13 vCPU-minutes."]}}